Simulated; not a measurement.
{"formula": "CaLaBi6", "space_group": "P4/mmm", "property": "surface energy and work function", "of": {"face": "(0 0 1)", "terminations": ["half a plane of Bi, with CaBi at 2.47 Å beneath it as cut", "half a plane of Bi, with LaBi at 2.55 Å beneath it as cut"]}, "method": {"name": "r²SCAN+rVV10 on a slab", "program": "dft", "known_error": "In our r²SCAN tests, work functions were 0.2 eV too low on average and up to 0.7 (37 faces of 16 crystals), and five elements' mean surface energies within 21% of measurement; compounds' are untested."}, "notes": ["The surface stress is rough: in our test on one face of a metal, it went from 0.8 to 1.9 N/m with the mesh and the thickness.", "The cut leaves half of one plane on each side, and a face that ends in a whole plane can have very different values.", "The cut breaks 24.7 Bi–Bi (3.49 to 3.55 Å), 8.2 Ca–Bi (3.49 Å) and 8.2 La–Bi (3.55 Å) bonds per nm², for the two new faces together.", "The slab's two sides differ, so its energy and stress are their means, and any pair of numbers is in the order of the terminations.", "The slab is bare and stoichiometric. A learned potential (PET-OMat) chose its cut and starting positions, from which r²SCAN+rVV10 relaxed it, with its middle held. A reconstruction may have been missed, and no other thickness was tried.", "The values leave out spin–orbit coupling."], "caution": "Some of these results are doubtful; see the notes after them.", "values": {"mean_surface_energy_J_per_m2": 0.63, "work_function_eV": [4.25, 4.21], "mean_tensile_surface_stress_averaged_over_directions_N_per_m": 1.4, "outer_atoms_move_out_from_slab_middle_A": [{"Bi": -0.16}, {"Bi": -0.13}]}, "structure": {"cell": {"a": 4.929, "c": 10.043}, "sites": [["Ca", "1a", 0, 0, 0], ["La", "1b", 0, 0, 0.5], ["Bi", "1c", 0.5, 0.5, 0], ["Bi", "1d", 0.5, 0.5, 0.5], ["Bi", "4i", 0, 0.5, 0.2458]], "relaxed_in": "r²SCAN+rVV10", "starting_structure": "a calculated one from the Alexandria database", "slab": {"atoms": 32, "thickness_A": 20.1, "surface_cell": {"a": 6.97, "b": 6.97, "gamma": 90.0}}}, "ground_state": {"method": "r²SCAN+rVV10", "program": "dft", "energy_above_hull_meV_per_atom": 39, "magnetic_order": "none"}, "notes_on_the_results": {"notes": ["The final run, on a finer mesh than the relaxation's, leaves forces of up to 0.08 eV/Å, so the moves are rough.", "Another cut of this face gives 0.64 J/m², as the mean of its two sides.", "Another cut of this face gives 0.69 J/m².", "The remaining notes are on the crystal's structure and ground state.", "Spin–orbit coupling takes the ground state's density of states at the Fermi level from 0.48 to 0.60 per eV per atom."]}, "run_times": {"this_property": ["The learned potential PET-OMat, first guess at the structure, which DFT may not use (8 atoms): 8 s on 4 vCPUs (AMD EPYC).", "The learned potential PET-OMat, screening and relaxations of candidate slabs, 3 runs (at most 112 atoms): from 25 s (1 face) to 2.9 min (13 faces) on 16 vCPUs (AMD EPYC), summing to 3.8 min.", "r²SCAN+rVV10 relaxation in a fixed cell, 6 runs (cell with vacuum): from 21 s (16 atoms, 64 k-points, 4 steps) to 2.8 min (32 atoms, 36 k-points, 6 steps) on 16 vCPUs, summing to 7.8 min.", "r²SCAN+rVV10 single point, 11 runs: from 9 s (8 atoms, 847 k-points) to 65 s (32 atoms, 40 k-points, cell with vacuum) on 16 vCPUs, summing to 6.6 min.", "Together these used 4.9 vCPU-hours.", "These runs were for 6 cuts of its faces together."]}}